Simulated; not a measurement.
{"formula": "BiZrSbO6", "space_group": "P-31c", "property": "Mössbauer parameters", "of": {"nucleus": "121Sb"}, "method": {"name": "r²SCAN", "program": "dft", "known_error": "In our tests its isomer shifts missed 16 measured ones by 0.5 mm/s on average, and its quadrupole couplings missed 83 measured ones of various elements, three of them Sb's, by 10% in the median."}, "notes": ["The parameters are for atoms at rest. Velocities are for the γ ray of 37.13 keV. The coupling is eQVzz, for the ground level's tabulated quadrupole moment Q of −543 mb (Stone, IAEA, INDC(NDS)-0833, 2021).", "The isomer shift is against InSb, from the density at the nucleus by a straight line that is fitted to the measured shifts of 16 sites. In our tests that line put InSb itself at +0.47 mm/s, and not at zero. How well it ranks similar crystals hasn't been tested.", "Spin–orbit coupling is left out, which can move the gradients at and beside Bi and Sb. In our tests it moved some heavy elements' by next to nothing, and Bi's in Bi₂Se₃ by over half.", "The remaining notes are on the crystal's structure and ground state.", "With spin–orbit coupling a gap in r²SCAN is usually too narrow, so it needn't be nearer the real one than the gap without."], "values": {"sites": {"Sb": {"isomer_shift_mm_per_s": 8.13, "quadrupole_coupling_mm_per_s": -1.22, "Vzz_1e21_V_per_m2": 2.79, "asymmetry": 0, "Vzz_axis": "along c"}}}, "structure": {"cell": {"a": 5.432, "c": 9.808}, "sites": [["Bi", "2b", 0, 0, 0], ["Zr", "2c", "1/3", "2/3", 0.25], ["Sb", "2d", "2/3", "1/3", 0.25], ["O", "12i", 0.0157, 0.3717, 0.6389]], "relaxed_in": "r²SCAN", "starting_structure": "a calculated one from the Alexandria database"}, "ground_state": {"method": "r²SCAN", "program": "dft", "energy_above_hull_meV_per_atom": 89, "magnetic_order": "none"}, "notes_on_the_results": {"notes": ["By Löwdin's projections, Sb's valence shell holds 0.98 s and 1.78 p electrons, of which the p orbital along the axis of Vzz holds 0.59 electrons, and the two across it 0.60 each on average. These counts move charge from anions to cations, so they compare only between sites with like neighbours, and to about 0.03 electron. In our tests an imbalance of under 0.2 electron followed the gradient poorly. In a few test crystals an s electron was worth about −19 mm/s of shift, and a p electron +1.", "The remaining notes are on the crystal's structure and ground state.", "Without spin–orbit coupling, a wide gap in r²SCAN of an oxide of Bi is typically within about 10% of the measured edge of absorption."]}, "run_times": {"this_property": ["r²SCAN single point with electric field gradients (18 atoms, 196 k-points): 14 s on 4 vCPUs (AMD EPYC).", "r²SCAN single point (18 atoms, 196 k-points): 21 s on 4 vCPUs (AMD EPYC).", "Together these used 2.3 vCPU-minutes."]}}